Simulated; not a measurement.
{"material": "amorphous SiO₂/largely crystalline HfO₂ with an oxide layer of 50% Ce and 50% Ga", "family": "dipole layers between amorphous silica and largely crystalline hafnia", "design": {"dopant": "Ce", "codopant": "Ga", "share": 50}, "added_cations_1e14_per_cm2": {"Ce": 3.63, "Ga": 3.63}, "method": "Learned potentials made this structure. NEP89 quenched the two films, and PET-MAD relaxed them, and then, with every mass set to 25 u, melted the middle of the stack at 5000 K, held it at 3200 K for 4.5 ps, cooled it to 1400 K in 9 ps and then to 100 K, and relaxed it. r²SCAN at 500 eV (PAW, Γ point, dipole correction) then relaxed it for up to 12 steps, towards 0.12 eV/Å. Atoms tagged 0 stayed where the potentials put them, and those tagged 2 moved as one body. The undoped stacks' and crystalline oxides' values were calculated beforehand in the DFT code, with the same PAW files. A threshold shift is the vacuum step of a blank, which is the same stack with a layer of HfO₂, less this stack's.", "check_against_measurements": "This method missed its check: for six elements, differences between mean shifts were 0.32 V off, where 0.25 was allowed and predicting no change gives 0.44. That supports a large change's direction, and not its size. The other quantities are unchecked. No measured shift was compared for Ce. No measured shift was compared for Ga.", "limits": "There is no silicon channel, gate metal or fixed charge, and the layer was put at the interface by hand. The potentials have no explicit long-range electrostatics. PET-MAD's energies favour large dipoles more than r²SCAN's do, so it probably exaggerates differences between layers. The slab's free faces can set its gap. The melt's height is fixed by an assumed volume for each oxide, which the added thickness mostly repeats.", "note": "This is one small glass. Its step scatters from glass to glass by 0.6 to 1.2 V, depending on the layer, so only the mean of many is a prediction. A state's shares are as the DFT code divides it among the atoms, and another division would give other shares.", "zero_of_the_shifts": "The blank only adds HfO₂ to HfO₂, which should shift nothing, yet its vacuum step lies 0.26 ± 0.05 V from that of the stack with no layer, for an unknown cause. So the zero of these shifts is unsure by about that much, and those from the blank were mostly more negative than the measured ones. This layer's mean shift is negative from the blank and positive from the stack with no layer, so the calculation doesn't show which way it moves a threshold.", "threshold_shift_of_all_cells_V": {"mean": -0.253, "standard_error": 0.059, "cells": 126, "mean_from_the_stack_with_no_layer": 0.024}, "r2SCAN": {"vacuum_step_hafnia_less_silica_eV": -0.786, "slab_gap_eV": 1.448, "highest_filled_state_shares": {"O": 0.93, "Si": 0.0, "Hf": 0.04, "Ce": 0.01, "Ga": 0.01}, "lowest_empty_state_shares": {"O": 0.05, "Si": 0.0, "Hf": 0.0, "Ce": 0.95, "Ga": 0.0}, "threshold_shift_V": -0.632, "largest_force_left_eV_per_angstrom": 0.128, "dopants": {"Ce": {"effective_coordination_number": 5.25, "oxygen_bond_angstrom": 2.264, "share_of_its_oxygens_on_Si": 0.43, "share_of_its_oxygens_on_Hf": 0.57}, "Ga": {"effective_coordination_number": 3.96, "oxygen_bond_angstrom": 1.857, "share_of_its_oxygens_on_Si": 0.31, "share_of_its_oxygens_on_Hf": 0.62}}, "Si_O_Si_bridges": 41, "oxygens_on_one_Si": 14, "O_O_bonds": 0}, "structure_from_the_learned_potentials": {"cell_angstrom": [10.5, 10.5, 29.0], "elements": "O O O O O O Si O O O O O Si Si O O Si O O Si O O Si Si O O O Si O Si Si O O O O O Si O O O Si O O Si Si Si O Si Si Si Si Si O O Si Si O O O O O Si O O Si O O O O O O O Hf O Hf Hf O Hf Hf Hf O Hf O O O O O O O Hf Hf O Hf Hf O O O O Hf O O O Hf O O O O Hf O O O O O Hf O O O Hf Hf Hf O Hf O O O Hf Hf O O O O O O O O O O Hf Hf O O O Hf O O Ce O O Ga O O O O O O Ce Ce Ga Ce O O O O O Ga Ga", "tags": "1101110100001111010000111111010101100110101000101111100111111001100000012111212122221221212121112122112121121112211121111222212211221222212111221111111111111111111111", "positions_angstrom": [[9.631, 1.164, 11.469], [0.058, 3.609, 12.339], [5.738, 10.232, 6.203], [2.72, 2.434, 12.557], [4.719, 0.587, 13.048], [4.401, 1.384, 10.556], [6.43, 6.566, 7.432], [3.142, 5.263, 13.149], [1.25, 0.537, 7.316], [0.655, 1.933, 5.196], [3.642, 8.702, 6.642], [6.142, 5.999, 8.953], [9.341, 6.335, 15.174], [5.22, 6.942, 9.895], [10.081, 1.264, 8.913], [2.796, 9.772, 10.167], [0.728, 7.141, 7.833], [2.185, 1.774, 9.415], [9.621, 7.134, 5.286], [8.644, 1.46, 8.171], [10.139, 5.967, 7.59], [3.02, 0.403, 5.524], [7.558, 2.294, 13.59], [7.339, 8.896, 11.094], [2.304, 10.047, 12.733], [7.324, 10.471, 10.84], [7.996, 6.719, 14.344], [3.19, 6.048, 11.692], [0.461, 9.756, 5.091], [2.141, 9.06, 11.484], [0.999, 1.764, 8.353], [6.354, 2.314, 14.643], [2.16, 6.698, 7.18], [0.703, 7.425, 9.417], [7.242, 2.287, 11.994], [4.944, 6.432, 6.717], [1.363, 0.512, 5.7], [7.897, 2.144, 9.461], [7.302, 8.559, 12.676], [7.773, 0.113, 7.945], [3.386, 0.656, 9.532], [8.379, 9.39, 5.774], [7.044, 9.703, 18.327], [7.14, 9.61, 6.831], [4.124, 10.233, 6.581], [3.674, 7.267, 7.352], [2.268, 1.043, 14.816], [10.28, 2.947, 6.181], [10.158, 7.782, 10.627], [6.916, 7.892, 14.117], [3.523, 3.671, 13.408], [8.094, 1.401, 10.934], [4.686, 6.031, 11.108], [0.056, 8.493, 7.237], [9.87, 8.713, 5.784], [4.283, 1.808, 12.112], [6.016, 8.23, 10.428], [0.507, 8.948, 11.397], [8.518, 0.988, 13.784], [10.309, 5.403, 14.224], [8.672, 8.322, 10.329], [9.252, 5.818, 6.234], [8.962, 2.128, 6.719], [2.756, 7.604, 11.833], [9.967, 3.884, 13.851], [9.746, 4.379, 5.59], [3.961, 7.389, 8.947], [6.796, 8.162, 7.495], [7.65, 5.815, 6.639], [4.055, 0.388, 8.074], [0.745, 3.134, 7.496], [4.886, 3.279, 12.565], [5.205, 6.609, 22.379], [8.72, 6.917, 20.254], [2.955, 0.311, 18.936], [5.588, 5.609, 18.597], [5.204, 2.725, 23.852], [8.884, 0.381, 18.393], [3.454, 4.021, 23.482], [3.624, 10.206, 14.5], [1.705, 2.726, 23.855], [6.956, 9.272, 23.48], [10.455, 0.242, 22.094], [6.954, 2.772, 21.898], [5.363, 7.506, 14.297], [5.207, 7.977, 23.85], [5.204, 10.418, 23.904], [2.092, 0.014, 17.2], [3.453, 2.77, 21.897], [1.049, 8.838, 16.422], [3.455, 9.272, 23.48], [0.012, 10.092, 14.852], [6.952, 4.021, 23.482], [8.773, 5.746, 18.351], [5.328, 7.076, 20.204], [1.614, 6.79, 20.274], [3.455, 0.244, 22.09], [4.916, 0.126, 16.033], [8.703, 6.608, 22.38], [10.458, 8.022, 21.894], [1.813, 1.468, 20.279], [8.335, 0.736, 16.597], [10.455, 9.269, 23.481], [10.188, 4.502, 19.048], [3.456, 5.494, 22.093], [7.351, 4.481, 19.032], [5.081, 4.079, 19.844], [1.704, 6.608, 22.378], [2.715, 8.488, 15.113], [7.266, 9.05, 15.284], [2.226, 7.534, 17.513], [8.705, 7.976, 23.851], [8.704, 10.418, 23.909], [6.688, 2.727, 19.786], [1.83, 9.276, 19.777], [4.353, 9.447, 19.092], [10.456, 2.769, 21.9], [0.228, 2.776, 19.799], [0.021, 8.319, 19.749], [1.525, 5.565, 18.478], [6.542, 2.044, 17.952], [5.206, 1.358, 22.38], [3.456, 8.021, 21.895], [1.704, 5.167, 23.905], [5.204, 5.168, 23.907], [7.172, 8.281, 19.797], [1.705, 1.358, 22.382], [8.706, 2.727, 23.855], [7.137, 6.983, 18.258], [10.434, 6.916, 18.295], [8.701, 5.167, 23.908], [6.953, 5.494, 22.092], [5.073, 7.809, 17.009], [6.958, 8.022, 21.895], [1.704, 7.976, 23.849], [6.957, 0.246, 22.092], [1.706, 10.417, 23.908], [3.378, 7.806, 19.634], [10.454, 4.021, 23.484], [8.838, 9.485, 20.072], [5.264, 4.909, 16.751], [8.673, 1.816, 20.077], [8.707, 1.359, 22.383], [10.452, 5.494, 22.094], [3.442, 2.213, 18.09], [5.303, 2.575, 16.397], [0.231, 2.722, 14.685], [3.54, 3.45, 14.996], [6.048, 9.403, 16.819], [1.971, 3.959, 19.74], [8.387, 3.656, 13.899], [8.888, 5.43, 16.428], [9.944, 6.423, 11.463], [5.029, 1.571, 20.292], [2.157, 5.23, 10.753], [0.474, 0.955, 13.13], [1.634, 2.383, 16.463], [0.541, 5.054, 11.457], [3.895, 6.679, 15.87], [10.24, 9.46, 17.949], [3.586, 5.956, 18.645], [1.656, 4.452, 16.825], [10.228, 7.593, 15.592], [0.023, 1.779, 18.105], [8.699, 10.29, 15.153], [3.564, 3.03, 19.946]]}, "structure_after_r2SCAN": {"cell_angstrom": [10.5, 10.5, 29.0], "elements": "O O O O O O Si O O O O O Si Si O O Si O O Si O O Si Si O O O Si O Si Si O O O O O Si O O O Si O O Si Si Si O Si Si Si Si Si O O Si Si O O O O O Si O O Si O O O O O O O Hf O Hf Hf O Hf Hf Hf O Hf O O O O O O O Hf Hf O Hf Hf O O O O Hf O O O Hf O O O O Hf O O O O O Hf O O O Hf Hf Hf O Hf O O O Hf Hf O O O O O O O O O O Hf Hf O O O Hf O O Ce O O Ga O O O O O O Ce Ce Ga Ce O O O O O Ga Ga", "tags": "1101110100001111010000111111010101100110101000101111100111111001100000012111212122221221212121112122112121121112211121111222212211221222212111221111111111111111111111", "positions_angstrom": [[9.636, 1.407, 11.469], [0.137, 3.827, 12.508], [5.738, 10.232, 6.203], [2.756, 2.648, 12.558], [4.7, 0.776, 13.054], [4.412, 1.528, 10.543], [6.43, 6.566, 7.432], [3.228, 5.446, 13.243], [1.25, 0.537, 7.316], [0.655, 1.933, 5.196], [3.642, 8.702, 6.642], [6.142, 5.999, 8.953], [9.12, 6.582, 15.266], [5.255, 7.006, 9.881], [10.082, 1.247, 8.908], [2.872, 9.849, 10.224], [0.728, 7.141, 7.833], [2.192, 1.798, 9.402], [9.621, 7.134, 5.286], [8.644, 1.46, 8.171], [10.139, 5.967, 7.59], [3.02, 0.403, 5.524], [7.527, 2.468, 13.581], [7.367, 8.986, 11.054], [2.241, 10.281, 12.742], [7.379, 10.566, 10.828], [7.74, 6.88, 14.451], [3.249, 6.235, 11.781], [0.461, 9.756, 5.091], [2.147, 9.219, 11.546], [0.999, 1.764, 8.353], [6.361, 2.478, 14.681], [2.16, 6.698, 7.18], [0.704, 7.427, 9.415], [7.198, 2.39, 11.98], [4.944, 6.432, 6.717], [1.363, 0.512, 5.7], [7.904, 2.211, 9.427], [7.303, 8.673, 12.64], [7.773, 0.113, 7.945], [3.424, 0.719, 9.541], [8.379, 9.39, 5.774], [7.014, 9.982, 18.322], [7.14, 9.61, 6.831], [4.124, 10.233, 6.581], [3.674, 7.267, 7.352], [2.21, 1.324, 14.812], [10.28, 2.947, 6.181], [10.191, 7.87, 10.622], [6.798, 8.148, 14.102], [3.593, 3.834, 13.448], [8.089, 1.525, 10.931], [4.735, 6.209, 11.177], [0.056, 8.493, 7.237], [9.87, 8.713, 5.784], [4.298, 1.99, 12.096], [6.065, 8.322, 10.339], [0.535, 9.056, 11.347], [8.538, 1.198, 13.786], [10.147, 5.67, 14.348], [8.701, 8.396, 10.312], [9.252, 5.818, 6.234], [8.962, 2.128, 6.719], [2.772, 7.773, 11.953], [9.898, 4.134, 13.952], [9.746, 4.379, 5.59], [3.961, 7.389, 8.947], [6.796, 8.162, 7.495], [7.65, 5.815, 6.639], [4.055, 0.388, 8.074], [0.745, 3.134, 7.496], [4.93, 3.454, 12.562], [5.236, 6.964, 22.473], [8.731, 7.273, 20.327], [2.901, 0.557, 18.899], [5.529, 5.971, 18.585], [5.235, 3.08, 23.946], [8.827, 0.723, 18.422], [3.485, 4.376, 23.576], [3.584, 10.489, 14.541], [1.736, 3.08, 23.949], [6.987, 9.627, 23.574], [10.486, 0.597, 22.188], [6.986, 3.126, 21.992], [5.214, 7.882, 14.219], [5.238, 8.332, 23.944], [5.235, 10.772, 23.998], [2.051, 0.174, 17.184], [3.484, 3.125, 21.991], [0.894, 9.05, 16.401], [3.486, 9.626, 23.574], [0.002, 10.297, 14.854], [6.983, 4.376, 23.576], [8.765, 6.074, 18.466], [5.367, 7.402, 20.317], [1.618, 7.112, 20.35], [3.486, 0.598, 22.184], [4.865, 0.406, 16.089], [8.734, 6.962, 22.474], [10.489, 8.376, 21.988], [1.893, 1.789, 20.329], [8.431, 0.99, 16.576], [10.486, 9.624, 23.575], [10.196, 4.815, 19.115], [3.487, 5.849, 22.187], [7.313, 4.871, 19.155], [5.021, 4.379, 19.747], [1.735, 6.962, 22.472], [2.63, 8.811, 15.07], [7.165, 9.332, 15.234], [1.999, 7.422, 17.005], [8.736, 8.331, 23.945], [8.735, 10.773, 24.003], [6.71, 3.094, 19.865], [1.819, 9.549, 19.79], [4.326, 9.724, 19.118], [10.487, 3.124, 21.994], [0.245, 3.091, 19.872], [-0.02, 8.654, 19.821], [1.537, 5.874, 18.509], [6.718, 2.316, 18.064], [5.237, 1.713, 22.474], [3.487, 8.375, 21.989], [1.735, 5.522, 23.999], [5.235, 5.522, 24.001], [7.16, 8.615, 19.86], [1.736, 1.712, 22.476], [8.737, 3.081, 23.949], [7.119, 7.319, 18.324], [10.448, 7.251, 18.366], [8.732, 5.522, 24.002], [6.984, 5.848, 22.186], [5.024, 8.036, 16.956], [6.989, 8.377, 21.988], [1.735, 8.33, 23.943], [6.988, 0.6, 22.186], [1.737, 10.771, 24.002], [3.422, 8.147, 19.906], [10.485, 4.376, 23.578], [8.804, 9.844, 20.119], [5.208, 5.114, 16.823], [8.705, 2.17, 20.167], [8.738, 1.713, 22.477], [10.483, 5.848, 22.188], [3.47, 2.414, 18.074], [5.371, 2.853, 16.499], [0.112, 2.975, 14.832], [3.614, 3.585, 15.028], [5.982, 9.629, 16.843], [2.009, 4.247, 19.737], [8.329, 3.864, 13.818], [8.76, 5.672, 16.546], [9.982, 6.55, 11.522], [5.072, 1.925, 20.384], [2.232, 5.384, 10.856], [0.465, 1.241, 13.182], [1.602, 2.622, 16.516], [0.606, 5.207, 11.524], [3.756, 6.963, 15.759], [10.197, 9.758, 17.996], [3.54, 6.475, 18.72], [1.698, 4.641, 16.919], [9.877, 7.938, 15.64], [0.057, 2.054, 18.197], [8.67, 10.477, 15.154], [3.564, 3.258, 20.004]]}, "run_times": ["melt and quench of 2 cells with the learned potential PET-MAD, 64 runs (166 atoms): 2,570 to 5,156 s each on 4 vCPUs (AMD EPYC, Intel Xeon).", "r²SCAN relaxation, 128 runs (166 atoms): 388 to 4,850 s each on 16 vCPUs (AMD EPYC, Intel Xeon).", "HSE06 single point, 4 runs (166 atoms): 879 to 1,239 s each on 16 vCPUs (AMD EPYC, Intel Xeon)."]}